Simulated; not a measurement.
{"property": "formation energy and charge levels of a defect in a 2D semiconductor or insulator", "host": "monolayer PtS₂ (1T)", "formula": "PtS2", "defect": "Mo on a site of Pt", "symbol": "Mo_Pt", "series": ["Atoms on a site of Pt, in monolayer PtS₂, with what is put in changing", "Monolayers with Mo on the site of a cation, with the host changing"], "method": "Plane-wave PAW DFT in our DFT code, on a free-standing monolayer that repeats only in its plane, with no symmetry and no vibrations. r²SCAN+rVV10 made 81 rough relaxations in a cell of 36 sites at one k-point, from different sites, remade bonds, random moves and net spins, and from the lowest neutral shapes among 120 relaxations in a learned potential. The search had no starts from the learned potential PET-MAD. In 3,051 other cases its starts gave a neutral form over 0.1 eV (4% of a typical gap) below the other first starts' in 1.0%, and such a form of another defect in 2.4%. That test covered only neutral states. r²SCAN+rVV10 relaxed the lowest few at each charge in the main cell of 75 sites at Γ, and HSE06, which has no dispersion here, relaxed the lowest few of those, and each charge's shape at the next. r²SCAN+rVV10 also tried HSE06's lowest. rev-vdW-DF2 relaxed only r²SCAN+rVV10's lowest, or failing that HSE06's. Each of these three functionals has its own lattice, which is held. Forces were brought under 0.025 eV/Å. The charges from −2 to +2 were tried. The screened hybrid is a single point on HSE06's structure. It is r²SCAN with a share of exact exchange that follows the sheet's calculated screening, from 7% at short range to 100% at long range. Spin–orbit coupling is only in the values that name it, which are single points with any moment along the normal. Each listed charge's lowest state in the main cell was tested by our DFT code's search for lower electronic states. A charged cell is corrected to a lone defect by our own form of the dielectric-slab correction (after Komsa and others, Phys. Rev. X 4, 031044), with r²SCAN+rVV10's static polarisabilities and the far atoms' potentials.", "lab_check_and_known_error": "This kind missed its lab check for levels, sites and ionisation energies, and passed it for the type of doping. The levels were measured by tunnelling in Mo and W dichalcogenides on substrates, while these sheets are free, and are themselves uncertain by 0.1 to 0.35 eV. With spin–orbit shifts added, HSE06's one-electron levels missed 21 measured depths by 0.30 eV on average (14% of the gap, against a mark of 10%), mostly by being shallower, and ordered 87% of clearly different pairs rightly. Its charge transition levels missed 12 by 0.29 eV (15%), the screened hybrid's by 0.27 (14%), and both ordered only 55% rightly. HSE06 had the measured type of doping in 24 of 26 cases, and the site, shape or spin in 10 of 14, some of them measured on thicker crystals, and two hosts' ionisation energies missed by 3% on average. Before doubtful measurements were set aside those were 25 of 29, 10 of 15 and, for three hosts, 6%. No formation energy was checked against a measurement. In r²SCAN+rVV10, and mostly in Mo and W dichalcogenides, a cell about twice as large moved formation energies and levels by 0.02 eV on average (under 1% of the mean energy or gap), though a shallow carrier's can move by 0.2. In that functional VASP repeated 49 formation energies to 0.02 eV on average (0.7% of their mean size), and 99 levels to under 0.01 eV (0.3% of the gap). In 59 cases from across this kind, a search with three times the starts found an HSE06 state that was over 0.1 eV lower (4% of a typical gap) at 10 of 195 charges, by up to 0.85 eV, though at none in a Mo or W dichalcogenide.", "definitions": "A defect counts as named while its guests stay near their sites and no other atom leaves its own by most of a bond. Other defects of the same atoms, such as swaps, weren't searched in full. Charge transition levels are thermodynamic, between the lowest shapes and spins found at each charge, and include the weakly screened energy of charging a sheet in vacuum. Of the band gaps, only the screened hybrid's and G₀W₀'s have that energy too, so a level just beyond another method's edge (a negative depth) can be inside a free sheet's gap. The screened hybrid's depths can be a few tenths of an eV too large, as its gap is mostly wider than G₀W₀'s and lacks spin–orbit coupling. A substrate or a dielectric would narrow the gap, and make donors and acceptors shallower. A carrier spreads over the cell if its mean weight on the outer half of the atoms is over 60% of that on all. A charge that is only such a carrier isn't counted, and a method that doesn't hold a charge has no value for its levels. A defect that is positive at mid-gap acts as a donor, and one that is negative as an acceptor, while a neutral one may still be a deep trap. There two charges are given where a level lies within 0.1 eV, and a neutral defect's spread carrier counts as given up. The screening length is 2π times the in-plane polarisability. One-electron levels are Kohn–Sham eigenvalues above that method's valence band, aligned by the far atoms with no charge correction. They're among the ten bands on either side of the last filled one, less those that spread over the cell. Without spin or spin–orbit coupling each holds two electrons. HSE06's solid reservoirs have r²SCAN+rVV10's cells, which are scaled to its own minimum unless they hold layers, chains or molecules. In a limit that is rich in one of the host's elements, the monolayer sets the other's, and no further compound is considered. A method in which the monolayer is unstable against its elements has no such limits. Heights count from the bent sheet, and nearest atoms are in Å from the defect's middle, with z along the normal. Moments are Hirshfeld's. A small v is a vacancy.", "notes": ["HSE06 suits metals poorly, so its formation energies that rest on metallic Pt are less sure, though the levels don't rest on that. In HSE06, r²SCAN+rVV10 and rev-vdW-DF2 that metal has a cohesion of about 4.9, 6.1 and 5.9 eV an atom.", "In HSE06 the level to the charge +2 lies well inside the valence band, and isn't listed.", "At the charge -2, HSE06 didn't hold a further electron at the defect."], "host_values": {"lattice_constants_Å": {"HSE06": [3.525], "r²SCAN+rVV10": [3.524], "rev-vdW-DF2": [3.551]}, "bonds_in_HSE06_Å": {"Pt–S": [2.38]}, "band_gap_eV": {"HSE06": 2.69, "screened hybrid": 3.16, "r²SCAN+rVV10": 2.06, "rev-vdW-DF2": 1.76, "r²SCAN+rVV10 with spin–orbit coupling": 2.02, "G₀W₀ from r²SCAN, on HSE06's structure": 3.03}, "valence_band_from_the_vacuum_eV": {"HSE06": -7.02, "screened hybrid": -7.26, "r²SCAN+rVV10": -6.68, "rev-vdW-DF2": -6.56, "r²SCAN+rVV10 with spin–orbit coupling": -6.6}, "static_screening_length_in_r²SCAN+rVV10_Å": 37.1, "carriers_trapped_by_the_perfect_sheet": {"about": "In the same cells and methods, the sheet with no defect was searched for a pair of holes or of electrons that traps itself, from joined atoms and broken bonds, and in HSE06 for a single carrier, from a few distortions. A positive depth means that they are lower trapped than in the band, and a negative one that the state is metastable. No barrier to trapping was calculated, and none of this was checked against a measurement.", "states": [{"carriers": "an electron", "structure_in_HSE06": "No bond is made or broken. The largest moment is 0.37 μB, on Pt.", "transition": "(0/-1)", "below_the_conduction_band_eV": {"HSE06": -0.29, "screened hybrid": 0.0}}, {"carriers": "a hole", "structure_in_HSE06": "No bond is made or broken. The largest moment is 0.27 μB, on S.", "transition": "(+1/0)", "above_the_valence_band_eV": {"HSE06": -0.38}}]}, "formation_energy_eV_per_formula_unit": {"HSE06": -1.43, "r²SCAN+rVV10": -1.1, "rev-vdW-DF2": -0.99}}, "formation_energy_when_neutral_eV": {"from bcc Mo and fcc Pt": {"HSE06": 0.37, "r²SCAN+rVV10": 0.21, "rev-vdW-DF2": 0.51}, "on the two limits": "They are lower bounds, since a guest's own compounds with the host's elements may form first, which can raise them by several eV.", "Pt-rich, with Mo from bcc Mo": {"HSE06": 0.37, "r²SCAN+rVV10": 0.21, "rev-vdW-DF2": 0.51}, "S-rich, with Mo from bcc Mo": {"HSE06": -1.07, "r²SCAN+rVV10": -0.89, "rev-vdW-DF2": -0.48}}, "charge_with_the_Fermi_level_at_mid_gap": {"HSE06": "0", "screened hybrid": "0", "r²SCAN+rVV10": "0", "rev-vdW-DF2": "0"}, "charges_stable_within_the_gap": {"HSE06": [1, 0, -1], "screened hybrid": [1, 0, -1]}, "charge_transition_levels": [{"transition": "(+1/0)", "from_the_vacuum_eV": {"HSE06": -6.29, "screened hybrid": -6.22, "r²SCAN+rVV10": -6.1, "rev-vdW-DF2": -5.91, "r²SCAN+rVV10 with spin–orbit coupling": -6.11}, "above_the_valence_band_eV": {"HSE06": 0.73, "screened hybrid": 1.04, "r²SCAN+rVV10": 0.58, "rev-vdW-DF2": 0.65, "r²SCAN+rVV10 with spin–orbit coupling": 0.48}, "below_the_conduction_band_eV": {"HSE06": 1.96, "screened hybrid": 2.12, "r²SCAN+rVV10": 1.48, "rev-vdW-DF2": 1.11, "r²SCAN+rVV10 with spin–orbit coupling": 1.53}}, {"transition": "(0/-1)", "from_the_vacuum_eV": {"HSE06": -5.26, "screened hybrid": -5.23, "r²SCAN+rVV10": -5.12, "rev-vdW-DF2": -4.98, "r²SCAN+rVV10 with spin–orbit coupling": -5.13}, "above_the_valence_band_eV": {"HSE06": 1.76, "screened hybrid": 2.04, "r²SCAN+rVV10": 1.56, "rev-vdW-DF2": 1.58, "r²SCAN+rVV10 with spin–orbit coupling": 1.47}, "below_the_conduction_band_eV": {"HSE06": 0.93, "screened hybrid": 1.12, "r²SCAN+rVV10": 0.51, "rev-vdW-DF2": 0.18, "r²SCAN+rVV10 with spin–orbit coupling": 0.55}}], "agreement_of_the_methods": "HSE06, r²SCAN+rVV10 and rev-vdW-DF2 agree on the sign of the formation energy from the elements, and span 0.30 eV, or 59% of the largest. HSE06, screened hybrid, r²SCAN+rVV10 and rev-vdW-DF2 agree on its charge at mid-gap. From the vacuum, the 4 functionals' (+1/0) levels span 0.38 eV, or 14% of HSE06's gap. From the vacuum, the 4 functionals' (0/-1) levels span 0.28 eV, or 10% of HSE06's gap.", "states": [{"charge": 1, "method": "HSE06", "net_spin_μB": 1, "structure": "One Mo lies 0.10 Å along the normal and 0.45 Å sideways from a site of Pt, with 6 S at 2.28, 2.38 (×2), 2.49 (×2) and 2.65 Å and 2 Pt at 3.08 Å.", "largest_moments_μB": ["Mo 0.92"], "Bader_charges_e": ["Mo +1.62"], "one_electron_levels_in_the_gap_eV": {"HSE06": ["0.06: up, filled, 56% on S, 25% on Mo, 19% on Pt", "0.12: up, filled, 87% on S, 11% on Pt", "1.92: up, empty, 42% on Mo, 42% on S, 15% on Pt", "2.00: up, empty, 43% on S, 42% on Mo, 15% on Pt", "2.40: up, empty, 60% on S, 33% on Pt, 7% on Mo", "2.46: up, empty, 61% on S, 34% on Pt, 5% on Mo", "2.68: up, empty, 63% on S, 35% on Pt", "0.09: down, filled, 87% on S, 11% on Pt", "2.16: down, empty, 42% on Mo, 38% on S, 20% on Pt", "2.24: down, empty, 47% on S, 29% on Mo, 24% on Pt", "2.31: down, empty, 50% on S, 25% on Mo, 25% on Pt", "2.50 (×2): down, empty, 54% on S, 30% on Pt, 16% on Mo"], "r²SCAN+rVV10 with spin–orbit coupling": ["0.06: filled", "0.21: filled", "1.24: empty", "1.32: empty", "1.49: empty", "1.54: empty", "1.61: empty", "1.70: empty", "1.75: empty", "1.78: empty", "1.81: empty", "1.93: empty", "1.96: empty"]}, "charge_correction_eV": 0.79, "nearest_atoms": ["Mo 0.00 0.00 0.13", "S -2.02 1.16 -1.15", "S 1.51 -0.87 1.60", "S -2.08 -0.82 1.23", "S -0.34 2.21 1.23", "S 1.39 1.27 -1.33", "S -0.40 -1.84 -1.33", "Pt 3.07 0.23 0.05", "Pt 1.34 -2.77 0.05", "Pt -2.11 3.23 0.02", "Pt -3.85 0.21 0.02", "Pt 1.38 3.28 -0.02", "Pt -2.15 -2.84 -0.02"]}, {"charge": 0, "method": "HSE06", "net_spin_μB": 2, "structure": "One Mo lies 0.27 Å sideways from a site of Pt, with 6 S at 2.37 (×2), 2.49 (×2) and 2.53 (×2) Å and 3 Pt at 3.15 and 3.45 (×2) Å.", "largest_moments_μB": ["Mo 1.68"], "Bader_charges_e": ["Mo +1.59"], "one_electron_levels_in_the_gap_eV": {"HSE06": ["0.01: up, filled, 77% on S, 19% on Pt", "0.09: up, filled, 85% on S, 12% on Pt", "0.40: up, filled, 44% on S, 40% on Mo, 16% on Pt", "0.48: up, filled, 52% on S, 34% on Mo, 14% on Pt", "2.17: up, empty, 45% on Mo, 39% on S, 15% on Pt", "2.60: up, empty, 61% on S, 37% on Pt", "0.07 (×2): down, filled, 82% on S, 16% on Pt", "2.59 (×2): down, empty, 55% on S, 35% on Pt, 10% on Mo", "2.65 (×2): down, empty, 54% on S, 35% on Pt, 11% on Mo"], "r²SCAN+rVV10 with spin–orbit coupling": ["0.04 (×2): filled", "0.10: filled", "0.13: filled", "0.54: filled", "0.62: filled", "1.48: empty", "1.86 (×2): empty", "1.89: empty", "1.95 (×2): empty"]}, "nearest_atoms": ["Mo 0.00 0.00 0.00", "S -1.99 -1.01 1.21", "S -1.99 1.01 -1.21", "S 1.53 1.15 -1.41", "S 1.53 -1.14 1.41", "S -0.21 2.12 1.28", "S -0.21 -2.12 -1.28", "Pt 3.15 0.00 0.00", "Pt 1.50 -3.10 0.04", "Pt 1.50 3.11 -0.04", "Pt -3.76 0.00 0.00", "Pt -2.01 3.05 0.01", "Pt -2.01 -3.05 -0.01"], "next_states_found": [{"higher_by_eV": {"HSE06": 0.16}, "net_spin_μB": 2, "structure": "One Mo lies on a site of Pt, with 6 S at 2.46 Å."}]}, {"charge": -1, "method": "HSE06", "net_spin_μB": 3, "structure": "One Mo lies on a site of Pt, with 6 S at 2.49 Å.", "largest_moments_μB": ["Mo 2.37"], "Bader_charges_e": ["Mo +1.47"], "one_electron_levels_in_the_gap_eV": {"HSE06": ["0.08: up, filled, 86% on S, 12% on Pt", "0.28 (×2): up, filled, 77% on S, 20% on Pt", "0.85 (×2): up, filled, 50% on Mo, 39% on S, 11% on Pt", "0.89: up, filled, 52% on Mo, 33% on S, 14% on Pt", "0.08: down, filled, 85% on S, 13% on Pt", "0.29 (×2): down, filled, 77% on S, 20% on Pt"], "r²SCAN+rVV10 with spin–orbit coupling": ["0.05 (×2): filled", "0.26 (×2): filled", "0.38 (×2): filled", "0.87: filled", "0.95: filled", "0.98: filled"]}, "charge_correction_eV": 0.83, "nearest_atoms": ["Mo 0.00 0.00 -0.01", "S 0.00 2.13 1.28", "S 1.84 -1.06 1.28", "S -1.84 -1.06 1.28", "S 0.00 -2.13 -1.28", "S 1.84 1.07 -1.29", "S -1.85 1.07 -1.28", "Pt 1.77 -3.06 0.00", "Pt 3.54 0.00 0.00", "Pt 1.77 3.07 0.00", "Pt -1.77 -3.06 0.00", "Pt -3.54 0.00 0.00", "Pt -1.77 3.07 0.00"]}], "lowest_neutral_shapes_of_the_search": [{"method": "r²SCAN+rVV10, roughly, in the small cell", "above_the_lowest_eV": 0.0, "net_spin_μB": 2, "structure": "One Mo lies 0.30 Å sideways from a site of Pt, with 6 S at 2.38 (×2), 2.49 (×2), 2.53 and 2.56 Å and 3 Pt at 3.12 and 3.43 (×2) Å."}, {"method": "r²SCAN+rVV10, roughly, in the small cell", "above_the_lowest_eV": 0.17, "net_spin_μB": 2, "structure": "One Mo lies on a site of Pt, with 6 S at 2.46 (×4) and 2.47 (×2) Å."}, {"method": "r²SCAN+rVV10, roughly, in the small cell", "above_the_lowest_eV": 0.36, "net_spin_μB": 0, "structure": "One Mo lies 0.11 Å along the normal and 0.47 Å sideways from a site of Pt, with 6 S at 2.30, 2.36 (×2), 2.50 (×2) and 2.70 Å and 2 Pt at 3.07 Å."}], "run_times": ["r²SCAN+rVV10 single point in our DFT code (36 atoms): 13 s on 4 vCPUs (AMD EPYC).", "r²SCAN+rVV10 rough relaxations of the search, up to eight in turn, in our DFT code, 20 runs (36 atoms): 32 to 1,035 s each on 4 vCPUs (AMD EPYC 9755).", "relaxations with a learned potential, and not DFT (36 atoms): 6 s on one shared H100.", "r²SCAN+rVV10 single point in our DFT code, 6 runs (75 atoms): 23 to 91 s each on 16 vCPUs (AMD EPYC, AMD EPYC 9755).", "r²SCAN+rVV10 relaxation in our DFT code, 10 runs (75 atoms): 91 to 665 s each on 16 vCPUs (AMD EPYC 9755, Intel Xeon 6975P-C).", "HSE06 single point in our DFT code (75 atoms): 12 s on one H200.", "HSE06 relaxation in our DFT code, 14 runs (75 atoms): 13 to 31 s each on one H100.", "HSE06 search for a lower electronic state in our DFT code, 4 runs (75 atoms): 19 to 33 s each on one H100.", "r²SCAN+rVV10 search for a lower electronic state in our DFT code, 4 runs (75 atoms): 147 to 374 s each on 16 vCPUs (AMD EPYC 9755, Intel Xeon 6975P-C).", "screened hybrid single point in our DFT code (75 atoms): 20 s on one H200.", "screened hybrid single point with a search for a lower electronic state in our DFT code, 4 runs (75 atoms): 36 to 61 s each on one H100.", "rev-vdW-DF2 single point in our DFT code (75 atoms): 12 s on 16 vCPUs (AMD EPYC).", "rev-vdW-DF2 relaxation with a search for a lower electronic state in our DFT code, 4 runs (75 atoms): 61 to 179 s each on 16 vCPUs (AMD EPYC 9755, Intel Xeon 6975P-C).", "r²SCAN+rVV10 spin–orbit single point in our DFT code (75 atoms): 12 s on one H200.", "r²SCAN+rVV10 spin–orbit single point with a search for a lower electronic state in our DFT code, 4 runs (75 atoms): 20 to 23 s each on one H100."]}